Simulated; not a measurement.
{"step": "Mo(C2H5)Cp2Cl* → MoCp2Cl* + C2H5*", "abbreviations": {"Cp": "cyclopentadienyl, C5H5"}, "face": "Mo(110)", "about": "Part of a network of reactions for the thermal atomic layer deposition of Mo on itself. The slab was cut from the crystal at rev-vdW-DF2's lattice (a = 3.149 Å), and is 6.7 Å thick, with its lowest 50% of atoms held. In rev-vdW-DF2's tests of this slab with Cl, CO and an adatom, a finer k-mesh than the energies' moved an energy of adsorption by up to 0.03 eV (1.5%), a wider cell (where the site was the same) by 0.02 eV (0.8%), and more held layers by 0.02 eV (0.9%), where the percentages are of those energies' mean size. ", "method": "Plane-wave PAW DFT in our DFT code. rev-vdW-DF2 made the structures and vibrations, from starts that learned potentials proposed, and r²SCAN+rVV10, optB88-vdW and RPBE are single points on those structures. optB88-vdW is close kin to rev-vdW-DF2, so their agreement shows little, and RPBE has no dispersion, so it binds large fragments too weakly. A star marks what is adsorbed. Each fragment is alone in its cell on a clean face, where a film that grows is crowded and rough. Energies are electronic, with no zero-point energy unless they say so. The slab is Mo100, with its lowest 50 atoms held, in a cell of 1.75 nm² by 25 Å, with a dipole correction. Its k-mesh is 2×2 shifted for structures and 3×3 for energies, which are extrapolated from a Gaussian smearing of 0.2 eV. Each energy had a search for lower electronic states. rev-vdW-DF2's also tested for a magnet, and the other methods have spin only where it found one. Wavenumbers are with the slab held still, so by the reduced mass the stretch of a bond to one of its atoms is too low, by up to about half where that atom is much the lighter. Reactants and products are each at their lowest found, and apart, from runs that aren't among those timed here. Atoms count as bonded within 1.22 times the sum of their covalent radii plus 0.1 Å, and hollows of different stacking aren't told apart.", "search": "The learned potential PET-MAD began 18 scans and 40 guesses with the bonds half made, and refined the lowest, which it also tried at 24 other places. Another learned potential climbed from 32 copies of the lowest tops. DFT tried 2 of the lowest paths, and a lower one may exist. Moves between sites and conformers are taken to be faster than the step. One calculator jumped between all these structures, which is the likely cause of any warning on its trajectory's energy.", "known_errors": ["Against 15 barriers of small molecules on Ru, Rh, Ir and NiAl, derived from measurements (three are those of functionals that match molecular beams, one of them RPBE), the mean absolute error was 0.41 eV (46% of the mean size) in rev-vdW-DF2, 0.50 (55%) in r²SCAN+rVV10, 0.35 (39%) in optB88-vdW and 0.16 (18%) in RPBE. On average rev-vdW-DF2 put the 7 from the gas 0.56 eV (77%) too low, the 5 splittings on the surface 0.29 eV (31%) too low and the 3 recombinations 0.28 eV (22%) too high. In rev-vdW-DF2, 29 differences between them of over 0.2 eV (0.87 on average) were 58% off, and 86% had the right sign. So rev-vdW-DF2 missed our pass mark (0.2 eV and 25%, with differences under 50% off and 85% right in sign). RPBE met it. Trends between faces are barely tested. No measured case had a halogen, a precursor or a large ligand, or was on Mo or a silicide.", "In all 26 whole reactions that were checked against tabulated enthalpies (of metal halides, carbonyls and RuO₄), all four methods put the way from the gaseous precursor to the film too far uphill, by a mean 1.6 to 1.9 eV a molecule (47% to 57% of the mean size). Their spread doesn't show this error, and how it's shared among the steps is unknown.", "A random 162 steps were searched again on PET-MAD alone, about three times as hard and from another seed. In rev-vdW-DF2 its top was over 0.1 eV lower (about 14% of a typical barrier) in 24, and that much higher in 11. Only 10 of the lower ones were converged saddles that lead to the products, and those were at most 0.5 eV lower.", "As a test of the program alone, VASP made r²SCAN+rVV10 single points on the same structures for 1099 steps of smaller fragments without spin. Its barriers differed from our DFT code's by a mean 0.004 eV (0.6% of their mean size), and by at most 0.03."], "outcome": "The top is a saddle that was converged on DFT's forces, with a negative curvature along its mode. DFT relaxations from its two sides gave the structures before and after it. Those could stop at 0.05 eV/Å, so either may be a shelf and no true minimum.", "reaction_energy_eV": {"rev-vdW-DF2": -0.62, "r²SCAN+rVV10": -0.67, "optB88-vdW": -0.52, "RPBE": -0.66, "range": "0.15 eV, 24% of their mean size (0.15 eV without RPBE)", "signs": "agree"}, "in_rev-vdW-DF2": {"apart": {"Mo(C2H5)Cp2Cl*": "Mo to 4 Mo; C to 1 Mo (×6); C to 2 Mo (×4); C to 3 Mo; Cl to 2 Mo", "MoCp2Cl*": "Mo to 4 Mo; C to 2 Mo (×6); C to 1 Mo (×4); Cl to 3 Mo", "C2H5*": "C to 3 Mo; H to 1 Mo (×3); C to 1 Mo"}, "along_the_path": {"before": {"eV_against_the_top_on_the_structures_mesh": -0.64, "parting_Mo1–C2_Å": 2.5, "bonded": "Mo to 3 Mo; C to 2 Mo (×5); H to 1 Mo (×2); C to 1 Mo (×5); C to 3 Mo; Cl to 1 Mo"}, "top": {"eV_against_the_top_on_the_structures_mesh": 0.0, "parting_Mo1–C2_Å": 3.48, "bonded": "Mo to 3 Mo; C to 2 Mo (×6); C to 1 Mo (×6); H to 1 Mo; Cl to 1 Mo"}, "after": {"eV_against_the_top_on_the_structures_mesh": -0.88, "parting_Mo1–C2_Å": 3.98, "bonded": "Mo to 3 Mo; C to 3 Mo; H to 1 Mo (×3); C to 1 Mo (×5); C to 2 Mo (×6); Cl to 1 Mo"}}, "at_the_top": {"bonds_to_the_slab_Å": {"Mo1–Mo(s)": [2.35, 2.53, 2.84], "C2–Mo(s)": [2.3, 2.62], "C5–Mo(s)": [2.52], "H7–Mo(s)": [2.02], "C9–Mo(s)": [2.24], "C11–Mo(s)": [2.49], "C13–Mo(s)": [2.23], "C15–Mo(s)": [2.42, 2.43], "C17–Mo(s)": [2.39, 2.44], "C19–Mo(s)": [2.35, 2.41], "C21–Mo(s)": [2.34, 2.48], "C23–Mo(s)": [2.32, 2.58], "C25–Mo(s)": [2.27], "C27–Mo(s)": [2.25], "Cl29–Mo(s)": [2.58]}, "own_bonds_Å": {"C2–C5": 1.52, "C5–H7": 1.16, "Mo1–C11": 2.36, "C9–C11": 1.49, "Mo1–H12": 2.16, "C11–C13": 1.49, "C13–C15": 1.47, "C9–C17": 1.47, "C15–C17": 1.48, "C19–C21": 1.49, "C21–C23": 1.5, "C23–C25": 1.46, "Mo1–C27": 2.31, "C19–C27": 1.51, "C25–C27": 1.49, "Mo1–Cl29": 2.56}, "bader_charge_e": -2.86, "bader_charges_e": {"Mo1": 0.56, "C2": -0.41, "C5": -0.05, "C9": -0.2, "C11": -0.26, "C13": -0.2, "C15": -0.27, "C17": -0.27, "C19": -0.29, "C21": -0.28, "C23": -0.25, "C25": -0.21, "C27": -0.35, "Cl29": -0.63}, "work_function_eV": {"clean": 4.84, "with_it": 3.88}, "d_band_centre_of_the_bonded_atoms_when_clean_eV": -0.2, "largest_move_of_a_slab_atom_Å": 0.18, "wavenumbers_cm-1": "242i 70 89 98 105 119 143 153 154 173 195 204 210 213 227 238 252 268 282 313 322 325 326 368 471 473 476 519 531 631 686 696 701 704 725 742 764 774 786 854 865 868 876 881 882 887 893 905 925 937 969 987 1003 1004 1011 1034 1078 1084 1117 1146 1188 1203 1211 1220 1258 1267 1271 1290 1303 1338 1384 1529 2256 2565 2597 2682 2741 2955 3019 3025 3033 3039 3045 3049 3062 3078 3089", "structure_Å": "Mo1 0.00 0.00 1.95; C2 1.87 -2.93 1.93; H3 1.45 -1.97 2.32; H4 2.96 -2.88 2.15; C5 1.21 -4.10 2.65; H6 1.93 -4.69 3.23; H7 0.72 -4.91 1.97; H8 0.37 -3.77 3.28; C9 -1.71 3.05 2.25; H10 -1.03 3.65 2.85; C11 -1.72 1.56 2.37; H12 -1.21 1.18 3.30; C13 -3.14 1.14 2.24; H14 -3.51 0.27 2.78; C15 -3.99 2.33 2.10; H16 -4.98 2.36 2.56; C17 -3.10 3.52 2.10; H18 -3.41 4.44 2.61; C19 3.29 1.21 2.08; H20 3.77 0.39 2.63; C21 3.93 2.55 2.03; H22 4.83 2.74 2.63; C23 2.83 3.56 2.08; H24 3.01 4.51 2.60; C25 1.56 2.86 2.23; H26 0.76 3.30 2.84; C27 1.80 1.39 2.32; H28 1.47 0.89 3.28; Cl29 -1.75 -1.76 2.56; Mo(s) 0.15 -1.57 -0.03; Mo(s) -0.84 1.15 0.07; Mo(s) 1.92 1.00 0.11; Mo(s) 1.04 -4.12 0.14; Mo(s) 2.90 -1.54 -0.02; Mo(s) -1.71 3.69 0.10; Mo(s) -3.59 1.06 0.06; Mo(s) -4.39 3.62 0.10; Mo(s) 4.62 1.10 0.15; Mo(s) 3.78 3.63 -0.03; Mo(s) 1.12 3.68 0.16; Mo(s) -2.60 -1.50 0.14"}}, "notes": ["Whatever has over nine atoms other than H is in a wider cell than the rest. Each energy is taken against its own cell's clean slab."], "doubts": ["Some of these results are doubtful; see the notes after them."], "notes_on_the_results": {"doubts": ["Mo(C2H5)Cp2Cl* has a ring that lies on the slab, and holds its Mo by only one carbon, so it's well on the way to splitting.", "MoCp2Cl* has a ring that lies on the slab, and holds its Mo by only one carbon, so it's well on the way to splitting."]}, "run_times": ["a search for a fragment's poses with the learned potential PET-MAD (129 atoms): 1,635 s on 16 vCPUs (AMD EPYC).", "a search for a step's saddles with the learned potential PET-MAD (129 atoms): 2,641 s on 16 vCPUs (AMD EPYC).", "rev-vdW-DF2 search for a saddle and its ends in our DFT code, with the learned potential PET-MAD choosing the steps, 2 runs (129 atoms): 1,349 to 6,944 s each on 16 vCPUs (AMD EPYC, Intel Xeon).", "rev-vdW-DF2 relaxation of a slab in our DFT code (100 atoms): 112 s on 16 vCPUs (AMD EPYC).", "rev-vdW-DF2 single point on a slab in our DFT code, with a search for lower electronic states, 3 runs (100 to 129 atoms): 64 to 610 s each on 16 vCPUs (AMD EPYC).", "r²SCAN+rVV10 single point on a slab in our DFT code, with a search for lower electronic states, 2 runs (100 to 129 atoms): 253 to 479 s each on 16 vCPUs (AMD EPYC, Intel Xeon).", "optB88-vdW single point on a slab in our DFT code, with a search for lower electronic states, 2 runs (100 to 129 atoms): 78 to 403 s each on 16 vCPUs (AMD EPYC, Intel Xeon).", "RPBE single point on a slab in our DFT code, with a search for lower electronic states, 2 runs (100 to 129 atoms): 63 to 102 s each on 16 vCPUs (AMD EPYC).", "searches for saddles and their ends with a learned potential, and not DFT (129 atoms): 32 s on one shared H100.", "rev-vdW-DF2 force constants of an adsorbate by finite differences in our DFT code, 5 runs (129 atoms): 1,078 to 1,678 s each on 16 vCPUs (AMD EPYC)."]}